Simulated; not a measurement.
{"formula": "Hf4RhIr3", "space_group": "I4/mmm", "property": "optical response and colour of a metal", "method": {"name": "r²SCAN", "program": "dft", "known_error": "In our tests on 21 metals, its reflectance near 633 nm missed the measured one by 4 percentage points in the median, but by 19 to 28 in copper, TiN and AuAl₂, and in an earlier test by 38 in VN."}, "notes": ["The spectrum is that of independent particles, without local fields or spin–orbit coupling. The free electrons' damping isn't calculated, but taken as 0.1 eV. The transitions between bands are smeared by 0.1 eV, and their lifetimes, which would smooth peaks and dips, are left out.", "A reflectance is a flat surface's at normal incidence, and the colour is that of its mirror reflection in daylight. They and ε are means over polarisations. The film is free-standing and has that mean ε, and the sunlight is AM1.5G. The sphere is far smaller than the wavelength, and a value for a range is a mean over photon energy. The dip is the lowest clear local minimum from 390 to 750 nm, and its place is only rough.", "The lowest plasmon is taken as the first energy at which ε₁ rises through zero with an ε₂ under 2, or under 5 if that zero is sharp. The strongest peak of energy loss can lie far higher. Over 8 eV ε₁ often grazes zero, so the plasmon can be many eV wide, and another zero could have counted. Its energy hasn't been tested against measurement."], "structure": {"cell": {"a": 4.551, "c": 13.527}, "sites": [["Hf", "8g", 0, 0.5, 0.1245], ["Rh", "2a", 0, 0, 0], ["Ir", "2b", 0, 0, 0.5], ["Ir", "4e", 0, 0, 0.2337]], "relaxed_in": "r²SCAN", "starting_structure": "a calculated one from the Alexandria database"}, "values": {"unscreened_plasma_energy_of_free_electrons_eV": 4.93, "least_unscreened_plasma_energy_over_polarisations_eV": 4.09, "polarisation_of_plasmon_and_onset": "across c", "lowest_plasmon_eV": 15.8, "interband_onset_eV": null, "reflectance_percent": {"450 nm": 35, "550 nm": 43, "633 nm": 53, "650 nm": 54}, "permittivity_at_633_nm": {"ε1": -3.2, "ε2": 12}, "dip_in_reflectance": {"wavelength_nm": 460, "reflectance_percent": 34}, "interband_ε2": {"0.5 eV": 106, "0.75 eV": 59, "1 eV": 31, "1.25 eV": 17, "1.5 eV": 15, "2 eV": 12, "3 eV": 10, "5 eV": 13}, "plasmonic_quality_−ε1/ε2_at_633_nm": 0.26, "colour_CIELAB": {"L*": 72, "a*": 7, "b*": 11, "C*": 13}, "sunlight_absorbed_by_an_opaque_piece_percent": 40, "daylight_through_a_10_nm_film_percent": 40, "width_of_hyperbolic_range_eV": 0.0, "absorption_of_a_small_sphere_in_water_um2_per_um3": {"400 to 700 nm": 19, "700 to 1350 nm": 6.0}, "mean_interband_ε2_from_800_to_2500_nm": 39}, "ground_state": {"method": "r²SCAN", "program": "dft", "energy_above_hull_meV_per_atom": 88, "magnetic_order": "none"}, "notes_on_the_results": {"notes": ["The free electrons' plasma energy is 4.93 eV (5.3 across c and 4.1 along c). The plasmon is given for light polarised across c, where the crystal conducts best. That polarisation's ε₁ first rises through zero at 2.21 eV, but with an ε₂ of 12 that is too damped to count as a plasmon. The lowest zero that is sharp, or has little loss, is the plasmon at 15.80 eV.", "Up to 8 eV, the mean ε₂ of the transitions between bands has local peaks of 18 at 4.4 eV and 12 at 6.7 eV. For light polarised across c, the ε₂ of the transitions between bands is already over 1 at 0.3 eV, the lowest energy that is looked at, so no onset is given. A clear window, in which it stays under 1 just above the plasmon, is looked for only where the plasmon lies under 5 eV.", "At 633 nm, depending on the polarisation, it reflects 50% across c and 59% along c, a contrast of 8 points by the unrounded values.", "Between 0.5 and 5 eV, a small sphere of it in water absorbs with its most prominent peak at 2.25 eV, where its cross-section for each volume is 23 μm² per μm³ and ε is −1.4 + 7.1i for the polarisation that absorbs most. By 5 eV that cross-section has risen further, to 39. The sphere's plasmon needs ε₁ near −3.5 and a small ε₂.", "From 4.54 eV to 5.03 eV, ε₁ is negative for one polarisation and positive for another, and that is the widest of several such stretches. But to count as hyperbolic it has to be larger in size than ε₂ in both, and no such range is 0.05 eV wide. Within that stretch it comes nearest at 4.80 eV, where ε is −2.1 + 14i across c and 1.6 + 15i along c."]}, "run_times": {"this_property": ["r²SCAN single point with independent-particle optics (8 atoms, 400 k-points, 200-point k-mesh for the optics, 171 bands, k·p interpolation between the k-points): 2.1 min on 4 vCPUs (Intel Xeon)."]}}